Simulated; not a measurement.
{"formula": "Fr4ICl3", "space_group": "Cmmm", "property": "refractive index and optical absorption", "method": {"name": "r²SCAN+rVV10 by independent particles, moved to HSE06's gap, without excitons, local fields, phonons or spin–orbit coupling", "program": "dft", "known_error": "In our tests on 54 crystals with direct gaps over 1.2 eV, it missed the refractive index measured below the gap by 3% on average, while Abbe numbers were about a quarter too high, and absorption near the edge was often only half the measured."}, "notes": ["If p, d or f levels of I form a band edge, spin–orbit coupling mixes them, which can brighten a weak or forbidden transition, though not one that parity forbids, and can shrink the spread between polarisations.", "The onsets rest on HSE06's gap, which is too narrow in such halides, and leave out excitons, which lower a real edge and so take back part of that error. In our tests on five, that gap lay from 1.5 eV under the measured edge of absorption to 0.3 above it.", "The remaining notes are on the crystal's structure and ground state.", "Nearly all the compounds of Fr from which the hull is built are copies of like elements' compounds, so a missing competing phase is likelier than usual.", "The gap of a halide in r²SCAN+rVV10 is typically 25 to 35% too narrow, by our tests.", "With spin–orbit coupling a gap in r²SCAN+rVV10 is usually too narrow, so it needn't be nearer the real one than the gap without."], "caution": "Some of these results are doubtful; see the notes after them.", "values": {"refractive_index_at_long_wavelengths": 1.65, "electronic_permittivity": 2.73, "refractive_index_at_589_nm": 1.68, "birefringence_at_long_wavelengths": 0.003, "birefringence_at_589_nm": 0.004, "abbe_number": 37, "onset_of_direct_absorption_at_1_per_μm_eV": 4.95, "onset_above_band_gap_eV": 0.18, "onset_of_direct_absorption_at_10_per_μm_eV": 5.82, "direct_absorption_at_589_nm_per_μm": 0, "efficiency_of_an_ideal_solar_cell_0.5_μm_thick_by_direct_absorption_percent": 0.0}, "structure": {"cell": {"a": 10.275, "b": 14.539, "c": 5.137}, "sites": [["Fr", "4g", 0.229, 0, 0], ["Fr", "4j", 0, 0.2401, 0.5], ["I", "2c", 0.5, 0, 0.5], ["Cl", "2d", 0, 0, 0.5], ["Cl", "4e", 0.25, 0.25, 0]], "relaxed_in": "r²SCAN+rVV10", "starting_structure": "a guess, made by putting other elements into another crystal's structure, with its cell estimated from like compounds, by learned potentials and a fit to DFT's volumes"}, "ground_state": {"method": "r²SCAN+rVV10", "program": "dft", "energy_above_hull_meV_per_atom": 68, "magnetic_order": "none"}, "notes_on_the_results": {"notes": ["Every transition is moved up by 0.61 eV, which makes the least direct gap 4.77 eV, as in HSE06. That is also its band gap.", "The transition across r²SCAN+rVV10's least direct gap, at Γ, is weak: its Kane energy 2|p|²/m is 0.78 eV, as a mean over polarisations (0.00 along a, 0.00 along b and 2.4 along c). The first transition at that point whose mean Kane energy is 1 eV or more lies 0.15 eV higher.", "Some polarisation reaches 1 per μm at 4.84 eV, and at 4.99 eV all of them do, a spread of 0.15 eV. By axis, it is first reached at 4.99 eV along a, 4.95 eV along b and 4.84 eV along c.", "Up to 12 eV, the mean ε₂, smoothed by 0.1 eV, has peaks of 2.4 at 7.4 eV and 3.2 at 9.1 eV.", "Spin–orbit coupling, which is left out, narrows the least direct gap by 0.30 eV, and may move the onsets by as much."]}, "run_times": {"this_property": ["HSE06 single point (8 atoms, 16 k-points): 12 s on 16 vCPUs (Intel Xeon).", "r²SCAN+rVV10 single point with independent-particle optics, 2 runs (8 atoms, 54 k-points): 63 s (1 k-point for the optics, 28 empty bands) and 12 min (63 empty bands, k·p interpolation between the k-points) on 4 vCPUs (Intel Xeon).", "Together these used 57 vCPU-minutes."]}}